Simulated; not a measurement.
{"formula": "La2MgRh4Ga3", "space_group": "P-4m2", "property": "relaxed structure and formation energy", "method": {"name": "r²SCAN", "program": "dft", "known_error": "On alloys and other crystals with few anions or none in our tests, it missed measured formation enthalpies by 0.05 eV per atom and volumes by 1.5% on average. Its competing phases and elements may have used any of our builds. Put on one zero, their energies agreed within 0.13 meV per atom in nine of ten, but about one magnetic run in fifty ended in another state."}, "notes": ["A learned potential took the relaxation's first steps, and DFT finished it. No distortion of lower symmetry was looked for, except any that an order of spins or orbitals brings, so the crystal may be unstable against one.", "The hull is built from a list of measured and predicted phases of these elements, in the same method. Most of those were relaxed by a learned potential and then loosely by DFT, which in a few left the potential's cell as it was.", "In our tests the cohesive energies of 22 transition metals missed by 0.4 eV per atom on average, and a compound carries its elements' errors in proportion.", "The states at the Fermi level are averaged over about 0.1 eV.", "A label such as Rh1 counts that element's sites, in the structure's order.", "The formation energy is relative to double hcp La, hcp Mg, fcc Rh and α-Ga.", "Our list of phases has no other structure of this formula, so none was compared."], "structure": {"cell": {"a": 4.295, "c": 10.358}, "sites": [["La", "2g", 0, 0.5, 0.2644], ["Mg", "1a", 0, 0, 0], ["Rh", "1c", 0.5, 0.5, 0.5], ["Rh", "1d", 0, 0, 0.5], ["Rh", "2g", 0, 0.5, 0.8614], ["Ga", "1b", 0.5, 0.5, 0], ["Ga", "2g", 0, 0.5, 0.6193]], "relaxed_in": "r²SCAN", "before_relaxation": {"source": "a calculated one from the Alexandria database", "space_group": "P-4m2", "cell": {"a": 4.305, "c": 10.509}, "sites": [["La", "2g", 0, 0.5, 0.2635], ["Mg", "1a", 0, 0, 0], ["Rh", "1c", 0.5, 0.5, 0.5], ["Rh", "1d", 0, 0, 0.5], ["Rh", "2g", 0, 0.5, 0.8595], ["Ga", "1b", 0.5, 0.5, 0], ["Ga", "2g", 0, 0.5, 0.6203]]}}, "values": {"formation_energy_eV_per_atom": -0.825, "energy_above_hull_meV_per_atom": 0, "cohesive_energy_eV_per_atom": 4.81, "band_gap_eV": 0.0, "states_at_fermi_level_per_eV_per_atom": 0.43, "unenhanced_sommerfeld_coefficient_mJ_per_K2_per_mol_of_atoms": 1.02, "density_g_per_cm3": 8.02, "volume_Å3_per_atom": 19.11, "magnetic_order": "none", "dimensions_of_bonding": 3, "is_polar": false, "nearest_neighbours_Å": {"Rh–Ga": 2.48, "Mg–Rh": 2.58, "La–Rh": 3.25}, "neighbours": {"La": "8 Rh (4 at 3.25 and 4 at 3.30 Å), 6 Ga (4 at 3.27 and 2 at 3.48 Å) and 2 Mg at 3.48 Å", "Mg": "4 Rh at 2.58 Å, 4 Ga at 3.04 Å and 4 La at 3.48 Å [distorted cuboctahedron]", "Rh1 and Rh2": "4 Ga at 2.48 Å, 4 Rh at 3.04 Å and 4 La at 3.25 Å [distorted cuboctahedron]", "Rh3": "3 Ga (1 at 2.51 and 2 at 2.58 Å), 2 Mg at 2.58 Å and 4 La at 3.30 Å", "Ga1": "4 Rh at 2.58 Å, 4 Mg at 3.04 Å and 4 La at 3.48 Å [distorted cuboctahedron]", "Ga2": "5 Rh (4 at 2.48 and 1 at 2.51 Å) and 4 La at 3.27 Å"}, "shortest_distances_of_other_pairs_Å": {"Ga–Ga": 3.92}, "lowest_mixture_of_other_formulas": [{"formula": "LaRh2Ga2", "space_group": "I4/mmm", "share_of_atoms": 0.625, "formation_energy_eV_per_atom": -0.9, "structure_is_from": "OQMD"}, {"formula": "Mg2Rh", "space_group": "I4/mmm", "share_of_atoms": 0.15, "formation_energy_eV_per_atom": -0.429, "structure_is_from": "the Materials Project"}, {"formula": "La2Rh3Ga", "space_group": "R-3m", "share_of_atoms": 0.15, "formation_energy_eV_per_atom": -0.864, "structure_is_from": "Alexandria"}, {"formula": "LaRhGa", "space_group": "Pnma", "share_of_atoms": 0.075, "formation_energy_eV_per_atom": -0.883, "structure_is_by_analogy": true}], "energy_above_that_mixture_meV_per_atom": -3}, "notes_on_the_results": {"notes": ["No lower state came from starting with parallel or opposed spins."]}, "run_times": {"relaxation_and_ground_state": ["The learned potential PET-MAD, first guess at the structure, which DFT may not use (10 atoms): 11 s on 4 vCPUs (Intel Xeon).", "r²SCAN single point, 8 runs (10 atoms): from 9 s (196 k-points, light settings) to 29 s (192 k-points, spin-polarised, light settings) on 4 vCPUs (AMD EPYC), summing to 2.4 min.", "r²SCAN single point, 4 runs (20 atoms, spin-polarised, light settings): from 19 s (98 k-points) to 30 s (96 k-points) on 16 vCPUs (AMD EPYC), summing to 95 s.", "r²SCAN relaxation (10 atoms, 196 k-points, 5 steps): 26 s on 4 vCPUs (AMD EPYC).", "r²SCAN single point with band energies (10 atoms, 256 k-points, bands at 126 k-points): 14 s on 16 vCPUs (AMD EPYC).", "Together these used 41 vCPU-minutes."]}}